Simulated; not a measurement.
{"formula": "Cu2ZnSiSe2S2", "space_group": "Fmm2", "property": "Seebeck coefficient against doping and temperature", "of": {"carriers": "holes"}, "method": {"name": "Boltzmann equation at a constant relaxation time, on r²SCAN's bands with spin–orbit coupling", "program": "The DFT code and BoltzTraP2 26.3.1"}, "notes": ["BoltzTraP2 interpolated the bands from 295 k-points that symmetry leaves distinct, and misses further points near the edges by about 1 meV.", "Each mass is that of one parabolic band with as many holes and the same conductivity or Seebeck coefficient.", "The values without an axis are for grains of all orientations side by side.", "While one sign of carrier conducts, the coefficient depends on how the relaxation time changes with energy, and not on its length. The second set of values has scattering in proportion to the density of states, which in doped crystals missed measurements by more, nearly always falling short, and sometimes had the wrong sign.", "Doping only moves the Fermi level in the static crystal's bands, which is crude at 10²¹ per cm³. Phonon drag and polarons are left out, and whether the crystal can be so doped or so heated isn't calculated.", "The remaining notes are on the crystal's structure and ground state.", "r²SCAN puts Cu's and Ag's filled d levels too high, so such a compound's gap is typically 0.6 to 1.1 eV too narrow, and can close."], "caution": "Some of these results are doubtful; see the notes after them.", "structure": {"cell": {"a": 7.535, "b": 7.652, "c": 10.792}, "sites": [["Cu", "8b", 0.25, 0.25, 0], ["Zn", "4a", 0, 0, 0.2303], ["Si", "4a", 0, 0, 0.7315], ["Se", "8c", 0, 0.2376, 0.8604], ["S", "8d", 0.232, 0, 0.6124]], "relaxed_in": "r²SCAN", "starting_structure": "a calculated one from the Open Quantum Materials Database"}, "values": {"net_doping_per_cm3": [1e+18, 1e+19, 1e+20, 1e+21], "seebeck_coefficient_microvolt_per_K": {"300 K": [538, 344, 182, 89], "600 K": [692, 494, 305, 150], "900 K": [755, 567, 371, 191]}, "seebeck_coefficient_with_scattering_by_density_of_states_microvolt_per_K": {"300 K": [437, 244, 84, 16], "600 K": [566, 369, 183, 60], "900 K": [420, 450, 260, 104]}, "seebeck_coefficient_by_axis_microvolt_per_K": {"a": {"300 K": [525, 332, 174, 96], "600 K": [688, 491, 303, 149], "900 K": [751, 560, 364, 181]}, "b": {"300 K": [624, 428, 234, 91], "600 K": [735, 537, 341, 170], "900 K": [786, 604, 408, 223]}, "c": {"300 K": [536, 341, 169, 70], "600 K": [670, 472, 283, 135], "900 K": [736, 550, 356, 183]}}, "conductivity_over_relaxation_time_1e18_per_ohm_m_s": {"300 K": [0.036, 0.35, 3.2, 24], "600 K": [0.027, 0.27, 2.6, 22], "900 K": [0.022, 0.22, 2.2, 20]}, "conductivity_over_relaxation_time_by_axis_1e18_per_ohm_m_s": {"a": {"300 K": [0.067, 0.66, 5.6, 43], "600 K": [0.048, 0.48, 4.6, 39], "900 K": [0.038, 0.38, 3.8, 33]}, "b": {"300 K": [0.011, 0.11, 1.4, 15], "600 K": [0.014, 0.14, 1.4, 14], "900 K": [0.014, 0.14, 1.4, 13]}, "c": {"300 K": [0.029, 0.29, 2.6, 15], "600 K": [0.02, 0.2, 1.9, 14], "900 K": [0.015, 0.15, 1.4, 12]}}, "undoped_seebeck_coefficient_microvolt_per_K": {"900 K": -442}, "undoped_seebeck_coefficient_with_scattering_by_density_of_states_microvolt_per_K": {"900 K": -655}, "undoped_seebeck_coefficient_by_axis_microvolt_per_K": {"a": {"900 K": -321}, "b": {"900 K": -545}, "c": {"900 K": -500}}, "undoped_conductivity_over_relaxation_time_1e18_per_ohm_m_s": {"900 K": 0.0043}, "undoped_conductivity_over_relaxation_time_by_axis_1e18_per_ohm_m_s": {"a": {"900 K": 0.0052}, "b": {"900 K": 0.0042}, "c": {"900 K": 0.0035}}, "undoped_carriers_of_each_sign_per_cm3": {"900 K": 3.3e+16}, "fermi_level_below_the_valence_band_top_eV": {"300 K": [-0.09, -0.03, 0.05, 0.17], "600 K": [-0.26, -0.14, -0.02, 0.14], "900 K": [-0.47, -0.29, -0.11, 0.1]}, "conductivity_mass_in_electron_masses": {"300 K": [0.79, 0.8, 0.87, 1.2], "600 K": [1.0, 1.0, 1.1, 1.3], "900 K": [1.3, 1.3, 1.3, 1.4]}, "seebeck_mass_in_electron_masses": {"300 K": [1.4, 1.5, 1.8, 3.2], "600 K": [2.3, 2.3, 2.5, 3.1], "900 K": [2.7, 2.7, 2.8, 3.0]}, "highest_power_factor_over_relaxation_time_1e10_W_per_m_K2_s": {"300 K": 20, "600 K": 50, "900 K": 71}, "doping_at_that_power_factor_per_cm3": {"300 K": 1e+21, "600 K": 1e+21, "900 K": 1e+21}, "seebeck_coefficient_at_that_power_factor_microvolt_per_K": {"300 K": 89, "600 K": 150, "900 K": 191}, "with_a_coefficient_of_at_least_100_microvolt_per_K": {"highest_power_factor_over_relaxation_time_1e10_W_per_m_K2_s": {"300 K": 18}, "doping_at_that_power_factor_per_cm3": {"300 K": 7e+20}, "seebeck_coefficient_at_that_power_factor_microvolt_per_K": {"300 K": 100}}, "gap_of_these_bands_eV": 1.21}, "ground_state": {"method": "r²SCAN", "program": "dft", "energy_above_hull_meV_per_atom": 14, "magnetic_order": "none"}, "notes_on_the_results": {"notes": ["The bands have a gap of 1.21 eV, against a gap of 1.21 eV without spin–orbit coupling.", "Within 0.3 eV of their top, the valence bands have maxima at Γ (one valley), at Γ (one valley, 0.05 eV lower) and at the zone-boundary point k = (1, 0, 0) (one valley, 0.10 eV lower). Here k is in the reciprocal axes of the conventional cell. Valleys with a barrier of under 15 meV between them count as one.", "At 900 K and light doping, the undoped crystal's own electrons and holes shrink the second set's values, which then hang on the gap.", "The undoped values hang on the gap, and the coefficient above all on the assumption that electrons and holes have the same relaxation time. At 900 K they hold only for a perfect crystal, since a real one's defects can outnumber so few carriers. At 300 and 600 K the gap is too wide for the sums to give them.", "The highest power factor is sought among the dopings of 10¹⁷ to 10²¹ per cm³ that give the coefficient the carriers' own sign, and leave the Fermi level within 0.5 eV of the gap. At 300, 600 and 900 K it is still rising at one of those limits. At 300 K its coefficient is under 100 μV/K in size, so the carriers' own conduction of heat would leave a poor thermoelectric."], "on_the_method": {"known_error": "In our only tests with gaps over 1 eV in r²SCAN, on three oxides and TiCoSb, whose gaps reach 2.2 eV, it fell short of all 14 measured coefficients, typically by a third."}}, "run_times": {"this_property": ["r²SCAN+SOC single point with band energies, 3 runs (8 atoms, 75 k-points): from 21 s (bands at 48 k-points) to 42 s (bands at 158 k-points) on 16 vCPUs (AMD EPYC), summing to 96 s.", "r²SCAN+SOC single point with band energies (8 atoms, 75 k-points, bands at 4 k-points): 28 s on 4 vCPUs (AMD EPYC).", "BoltzTraP2, band interpolation and Boltzmann transport (8 atoms, 12 bands, 295 irreducible k-points): 22 s on 4 vCPUs (AMD EPYC).", "BoltzTraP2, band interpolation and search for valleys (8 atoms, 12 bands, 295 irreducible k-points): 20 s on 4 vCPUs (AMD EPYC).", "Together these used 30 vCPU-minutes."]}}